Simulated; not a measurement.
{"series": "Core levels after adsorption of the compounds SiX4 on bare cubic TaN(100), distorted", "what_changes": "the ligands", "about": "These values are gathered from the members' own records, and the series may have further members that aren't given here. A pair of members is compared in the methods that have both. The methods disagree on it if two put it in opposite orders, each by more than any stated margin, and it's otherwise too close to tell if one is within that margin. Signs are counted likewise. A percentage is null where the mean size is within the margin. Agreement between methods doesn't show that they're right.", "quantities": [{"quantity": "Si 2p3/2 binding energy from the Fermi level, in eV", "methods_and_checks": ["Plane-wave PAW DFT in VASP 6.6.1, as the difference of total energies with and without a core hole, corrected on a surface for the hole's periodic images. Each functional takes the same structure, which r²SCAN+rVV10 in our DFT code relaxed, mostly from a learned potential's proposal. Each element's binding energies are tied to one measured line, so the functionals' agreement on their size shows little, and it's their changes between members that test them. The runs have a frozen core, and on our test molecules r²SCAN's 2p shifts of Al, Si, P and S were on average 6 to 7% larger than all-electron PySCF's, by up to 0.6 eV, and some metals' were off by as large a share or more. A small shift whose initial- and final-state parts nearly cancel can be off by a larger one. A member with unlike atoms of an element gives the sort that its note names. Unless the quantity names an element, that atom can be of another element from one member to the next, as the one that binds comes first. Outside metals each face has its own zero, its vacuum level, so a change of binding energy between faces includes that of their potentials, and spectra wouldn't show it as it stands. Members can differ in their site and coverage, and their own records have the known errors."], "members": [{"member": "SiH4", "note": "2p3/2 of Si in SiH4, bonded to 4 H, and to N of the surface; its own record has a doubt; its sort is unchecked against measurements. Here the slab is probably too thin or too distorted, so Ta's lines may be off by 0.8 eV, which can be most of a shift, and others are less sure.", "r²SCAN": 101.56, "RPBE": 101.45, "PBEsol": 101.38}, {"member": "SiF4", "note": "2p3/2 of Si in SiF4, bonded to 4 F, and to N and Ta of the surface; its own record has a doubt; its sort is unchecked against measurements. Here the slab is probably too thin or too distorted, so Ta's lines may be off by 0.8 eV, which can be most of a shift, and others are less sure.", "r²SCAN": 102.65, "RPBE": 102.5, "PBEsol": 102.44}, {"member": "SiCl4", "note": "2p3/2 of Si in SiCl4, bonded to 4 Cl, and to Ta of the surface; its own record has a doubt; its sort is unchecked against measurements. Here the slab is probably too thin or too distorted, so Ta's lines may be off by 0.8 eV, which can be most of a shift, and others are less sure.", "r²SCAN": 101.85, "RPBE": 101.76, "PBEsol": 101.8}, {"member": "Si(OEt)4", "note": "2p3/2 of Si in Si(OEt)4, bonded to 4 O, and to N of the surface; its own record has a doubt; its sort is unchecked against measurements. Here the slab is probably too thin or too distorted, so Ta's lines may be off by 0.8 eV, which can be most of a shift, and others are less sure. With a hole in every cell the work function is under 2 eV, so the species probably draws too many electrons.", "r²SCAN": 103.2, "RPBE": 103.02, "PBEsol": 102.91}], "agreement": {"margin": 0.1, "all methods": {"on_each_member's_sign": {"agree": 4, "disagree": 0}, "on_each_pair's_order": {"agree": 6, "disagree": 0}}, "RPBE against r²SCAN": {"on_each_member's_sign": {"agree": 4, "disagree": 0}, "on_each_pair's_order": {"agree": 6, "disagree": 0}, "mean_difference": -0.133, "mean_absolute_difference_as_percent_of_the_mean_size": 0.1, "mean_absolute_difference_in_changes_between_members_as_percent_of_their_mean_size": 5.4}, "PBEsol against r²SCAN": {"on_each_member's_sign": {"agree": 4, "disagree": 0}, "on_each_pair's_order": {"agree": 6, "disagree": 0}, "mean_difference": -0.183, "mean_absolute_difference_as_percent_of_the_mean_size": 0.2, "mean_absolute_difference_in_changes_between_members_as_percent_of_their_mean_size": 13.1}}}, {"quantity": "shift of the named atom's line from the free molecule's, in eV", "methods_and_checks": ["Plane-wave PAW DFT in VASP 6.6.1, as the difference of total energies with and without a core hole, corrected on a surface for the hole's periodic images. Each functional takes the same structure, which r²SCAN+rVV10 in our DFT code relaxed, mostly from a learned potential's proposal. Each element's binding energies are tied to one measured line, so the functionals' agreement on their size shows little, and it's their changes between members that test them. The runs have a frozen core, and on our test molecules r²SCAN's 2p shifts of Al, Si, P and S were on average 6 to 7% larger than all-electron PySCF's, by up to 0.6 eV, and some metals' were off by as large a share or more. A small shift whose initial- and final-state parts nearly cancel can be off by a larger one. A member with unlike atoms of an element gives the sort that its note names. Unless the quantity names an element, that atom can be of another element from one member to the next, as the one that binds comes first. Outside metals each face has its own zero, its vacuum level, so a change of binding energy between faces includes that of their potentials, and spectra wouldn't show it as it stands. Members can differ in their site and coverage, and their own records have the known errors."], "members": [{"member": "SiH4", "note": "2p3/2 of Si in SiH4, bonded to 4 H, and to N of the surface; counted from free SiH4's Si bonded to 4 H; its own record has a doubt; its sort is unchecked against measurements. Here the slab is probably too thin or too distorted, so Ta's lines may be off by 0.8 eV, which can be most of a shift, and others are less sure.", "r²SCAN": -2.26, "RPBE": -2.47, "PBEsol": -2.23}, {"member": "SiF4", "note": "2p3/2 of Si in SiF4, bonded to 4 F, and to N and Ta of the surface; counted from free SiF4's Si bonded to 4 F; its own record has a doubt; its sort is unchecked against measurements. Here the slab is probably too thin or too distorted, so Ta's lines may be off by 0.8 eV, which can be most of a shift, and others are less sure.", "r²SCAN": -5.95, "RPBE": -5.86, "PBEsol": -5.66}, {"member": "SiCl4", "note": "2p3/2 of Si in SiCl4, bonded to 4 Cl, and to Ta of the surface; counted from free SiCl4's Si bonded to 4 Cl; its own record has a doubt; its sort is unchecked against measurements. Here the slab is probably too thin or too distorted, so Ta's lines may be off by 0.8 eV, which can be most of a shift, and others are less sure.", "r²SCAN": -5.07, "RPBE": -4.97, "PBEsol": -4.69}, {"member": "Si(OEt)4", "note": "2p3/2 of Si in Si(OEt)4, bonded to 4 O, and to N of the surface; counted from free Si(OEt)4's Si bonded to 4 O; its own record has a doubt; its sort is unchecked against measurements. Here the slab is probably too thin or too distorted, so Ta's lines may be off by 0.8 eV, which can be most of a shift, and others are less sure. With a hole in every cell the work function is under 2 eV, so the species probably draws too many electrons.", "r²SCAN": -1.02, "RPBE": -1.11, "PBEsol": -0.96}], "agreement": {"margin": 0.1, "all methods": {"on_each_member's_sign": {"agree": 4, "disagree": 0}, "on_each_pair's_order": {"agree": 6, "disagree": 0}}, "RPBE against r²SCAN": {"on_each_member's_sign": {"agree": 4, "disagree": 0}, "on_each_pair's_order": {"agree": 6, "disagree": 0}, "mean_difference": -0.0275, "mean_absolute_difference_as_percent_of_the_mean_size": 3.4, "mean_absolute_difference_in_changes_between_members_as_percent_of_their_mean_size": 6.3}, "PBEsol against r²SCAN": {"on_each_member's_sign": {"agree": 4, "disagree": 0}, "on_each_pair's_order": {"agree": 6, "disagree": 0}, "mean_difference": 0.19, "mean_absolute_difference_as_percent_of_the_mean_size": 5.3, "mean_absolute_difference_in_changes_between_members_as_percent_of_their_mean_size": 7.3}}}, {"quantity": "shift from the substrate's own line, of a surface atom that the species has changed, in eV", "methods_and_checks": ["Plane-wave PAW DFT in VASP 6.6.1, as the difference of total energies with and without a core hole, corrected on a surface for the hole's periodic images. Each functional takes the same structure, which r²SCAN+rVV10 in our DFT code relaxed, mostly from a learned potential's proposal. Each element's binding energies are tied to one measured line, so the functionals' agreement on their size shows little, and it's their changes between members that test them. The runs have a frozen core, and on our test molecules r²SCAN's 2p shifts of Al, Si, P and S were on average 6 to 7% larger than all-electron PySCF's, by up to 0.6 eV, and some metals' were off by as large a share or more. A small shift whose initial- and final-state parts nearly cancel can be off by a larger one. A member with unlike atoms of an element gives the sort that its note names. Unless the quantity names an element, that atom can be of another element from one member to the next, as the one that binds comes first. Outside metals each face has its own zero, its vacuum level, so a change of binding energy between faces includes that of their potentials, and spectra wouldn't show it as it stands. Members can differ in their site and coverage, and their own records have the known errors."], "members": [{"member": "SiH4", "note": "1s of surface N bonded to 5 Ta, and to Si of the species; its own record has a doubt; its sort is unchecked against measurements. Here the slab is probably too thin or too distorted, so Ta's lines may be off by 0.8 eV, which can be most of a shift, and others are less sure.", "r²SCAN": -0.48, "RPBE": -0.49, "PBEsol": -0.49}, {"member": "SiF4", "note": "4f7/2 of surface Ta bonded to 5 N, and to F of the species; its own record has a doubt; its sort is unchecked against measurements. Here the slab is probably too thin or too distorted, so Ta's lines may be off by 0.8 eV, which can be most of a shift, and others are less sure.", "r²SCAN": 0.04, "RPBE": -0.01, "PBEsol": -0.03}, {"member": "SiCl4", "note": "4f7/2 of surface Ta bonded to 5 N, and to Cl of the species; its own record has a doubt; its sort is unchecked against measurements. Here the slab is probably too thin or too distorted, so Ta's lines may be off by 0.8 eV, which can be most of a shift, and others are less sure.", "r²SCAN": -0.12, "RPBE": -0.15, "PBEsol": -0.16}, {"member": "Si(OEt)4", "note": "4f7/2 of surface Ta bonded to 5 N, and to O of the species; its own record has a doubt; its sort is unchecked against measurements. Here the slab is probably too thin or too distorted, so Ta's lines may be off by 0.8 eV, which can be most of a shift, and others are less sure.", "r²SCAN": -0.05, "RPBE": -0.09, "PBEsol": -0.1}], "agreement": {"margin": 0.1, "all methods": {"on_each_member's_sign": {"agree": 2, "disagree": 0, "too_close_to_tell": 2}, "on_each_pair's_order": {"agree": 4, "disagree": 0, "too_close_to_tell": 2}}, "RPBE against r²SCAN": {"on_each_member's_sign": {"agree": 2, "disagree": 0, "too_close_to_tell": 2}, "on_each_pair's_order": {"agree": 4, "disagree": 0, "too_close_to_tell": 2}, "mean_difference": -0.0325, "mean_absolute_difference_as_percent_of_the_mean_size": 18.8, "mean_absolute_difference_in_changes_between_members_as_percent_of_their_mean_size": 8.0}, "PBEsol against r²SCAN": {"on_each_member's_sign": {"agree": 2, "disagree": 0, "too_close_to_tell": 2}, "on_each_pair's_order": {"agree": 4, "disagree": 0, "too_close_to_tell": 2}, "mean_difference": -0.0425, "mean_absolute_difference_as_percent_of_the_mean_size": 24.6, "mean_absolute_difference_in_changes_between_members_as_percent_of_their_mean_size": 11.7}}}]}